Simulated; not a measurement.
{"formula": "Au6Zn8Ge", "space_group": "R-3", "property": "plasma frequency and Fermi velocity", "method": {"name": "r²SCAN", "program": "The DFT code and BoltzTraP2 26.3.1", "known_error": "In our tests on 28 metals, its plasma frequencies missed the measured ones by 13% in the median and were mostly too high, most of all in the magnets Fe and FeSn, at 1.7 and 2.6 times the measured."}, "notes": ["BoltzTraP2 interpolated the bands from 1050 irreducible k-points. The sums over the Fermi surface are at 300 K, without spin–orbit coupling. The plasma frequency is Drude's, unscreened. All electrons are taken to have one mean free path λ, which isn't calculated. Correlations that make electrons heavier are left out."], "structure": {"cell": {"a": 7.461, "c": 16.205}, "sites": [["Au", "18f", 0.0012, 0.3362, 0.0566], ["Zn", "6c", 0, 0, 0.3319], ["Zn", "18f", 0.0019, 0.3392, 0.8803], ["Ge", "3a", 0, 0, 0]], "relaxed_in": "r²SCAN", "starting_structure": "a calculated one from the Alexandria database"}, "values": {"plasma_frequency_eV": 5.01, "rms_fermi_velocity_1e5_m_per_s": 8.19, "resistivity_times_mean_free_path_1e-16_ohm_m2": 17.4, "lowest_plasma_frequency_eV": 4.18, "highest_plasma_frequency_eV": 5.37, "resistivity_times_mean_free_path_along_best_axis_1e-16_ohm_m2": 15.8, "resistivity_times_mean_free_path_along_worst_axis_1e-16_ohm_m2": 22.2}, "ground_state": {"method": "r²SCAN", "program": "dft", "energy_above_hull_meV_per_atom": 44, "magnetic_order": "none"}, "notes_on_the_results": {"notes": ["The plasma frequency is 5.37 eV in the ab plane and 4.18 along c, with a root mean square of 5.01. On their own k-mesh, these sums have 0.25 states per eV and atom at the Fermi level.", "The resistivity times λ is 15.8 × 10⁻¹⁶ Ω m² in the ab plane and 22.2 along c, with a harmonic mean of 17.4."]}, "run_times": {"this_property": ["r²SCAN single point with band energies, 7 runs (15 atoms, 162 k-points): from 14 s (bands at 56 k-points) to 85 s (bands at 1,050 k-points) on 16 vCPUs (Intel Xeon), summing to 5.8 min.", "BoltzTraP2, band interpolation and Boltzmann transport, 4 runs (15 atoms, 5 bands): from 6 s (56 irreducible k-points) to 16 s (1,050 irreducible k-points) on 4 vCPUs (AMD EPYC), summing to 38 s.", "Together these used 96 vCPU-minutes."]}}